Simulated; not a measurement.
{"formula": "CeCuGe", "space_group": "P6_3/mmc", "property": "phonon spectrum", "method": {"name": "harmonic phonons by finite displacements in r²SCAN", "program": "The DFT code for the forces and phonopy 4.13 for the interpolation, with our own scripts for the force constants and sums", "known_error": "Our tests against measurement had no spectrum whose electrons changed their state."}, "notes": ["Wavevectors q are in the reciprocal axes of the conventional cell.", "The remaining notes are on the crystal's structure and ground state.", "r²SCAN leaves the 4f electron of trivalent Ce at the Fermi level, which can make an insulator a metal. A partly filled 4f shell has several states in r²SCAN, and a calculation can end in one that is up to 0.1 eV per atom above the lowest.", "r²SCAN can give a metal moments that are too large, or that the real one lacks, and can choose the wrong order."], "caution": "Some of these results are doubtful; see the notes after them.", "values": {"has_imaginary_modes": null, "highest_frequency_cm-1": null, "mean_frequency_cm-1": null, "zero_point_energy_meV_per_atom": null, "vibrational_entropy_J_per_K_mol_atoms": null, "isochoric_heat_capacity_J_per_K_mol_atoms": null}, "structure": {"cell": {"a": 4.264, "c": 8.068}, "sites": [["Ce", "2a", 0, 0, 0], ["Cu", "2c", "1/3", "2/3", 0.25], ["Ge", "2d", "1/3", "2/3", 0.75]], "relaxed_in": "r²SCAN", "starting_structure": "a measured one from the Crystallography Open Database"}, "ground_state": {"method": "r²SCAN", "program": "dft", "energy_above_hull_meV_per_atom": 0, "magnetic_order": "ferromagnetic", "kind_of_order_is_decided_in_this_method": false}, "notes_on_the_results": {"notes": ["The spectrum isn't settled, since shifts of the atoms by about 0.003 Å changed the energy or the moments by more than harmonic forces allow.", "So the following numbers, which the forces give all the same, don't count as values. They may be far off, and show neither that the crystal is stable nor that it would distort. They were found by frozen waves at 8 distinct wavevectors, interpolated by phonopy from a superlattice that is at least 16 Å across. The lowest mode is 36i cm⁻¹ at q = (1/4, 0, 1/2).", "At Γ the optical modes are at 63, 86 (×2), 94 (×2), 95, 116, 121, 123 (×2), 144, 213 (×2) and 216 (×2) cm⁻¹. The whole spectrum's top is 236 cm⁻¹.", "On the zone's boundary, where a wave doubles the cell, the lowest mode at each point is 34 cm⁻¹ at L, 51 cm⁻¹ at A and 64 cm⁻¹ at M.", "With every imaginary mode, which is 0.6% of all, taken as a real one of the same size, the sums over the zone give a mean frequency of 127 cm⁻¹, a zero-point energy of 23.7 meV per atom, and at 298 K an entropy of 40.1 and a heat capacity of 24.1 J/(K·mol of atoms). The lowest gap in the spectrum runs from 169 to 185 cm⁻¹.", "The remaining notes are on the crystal's structure and ground state.", "Learned potentials relaxed some other structures of this formula and put them higher, and DFT didn't calculate them, so one may still be lower.", "The magnetic order is undecided, since the lowest states are too close to rank with confidence."]}, "run_times": {"this_property": ["r²SCAN single point (6 atoms, 864 k-points, spin-polarised): 99 s on 4 vCPUs (AMD EPYC).", "r²SCAN single point, 23 runs (spin-polarised): from 5.5 min (6 atoms, 864 k-points) to 93 min (24 atoms, 216 k-points) on 16 vCPUs, summing to 14 h.", "r²SCAN single point, 4 runs (spin-polarised): from 21 min (12 atoms, 432 k-points) to 1.8 h (24 atoms, 216 k-points) on 32 vCPUs, summing to 4.6 h.", "r²SCAN single point, with its SCF unconverged, 6 runs (spin-polarised): from 16 min (12 atoms, 432 k-points) to 3.3 h (24 atoms, 216 k-points) on 16 vCPUs, summing to 11 h.", "phonopy, phonon spectrum and thermal properties from given force constants (6 atoms): 1 s on 4 vCPUs (AMD EPYC).", "Together these used 543 vCPU-hours."]}}